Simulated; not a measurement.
{"formula": "KTl2UI6", "space_group": "R3", "property": "magnetic ground state among collinear orders", "method": {"name": "r²SCAN+U (U = 1 eV on uranium)", "program": "dft", "known_error": "On oxides and halides of Ce and uranium we have tested it on only two measured magnets, which are too few to give its error."}, "notes": ["The moments are spins alone, and a site's is that within a sphere whose radius is about 0.4 of its atom's shortest bond.", "The values with spin–orbit coupling rest on a further run, with no atom moved and the spins started along c. All the others leave it out. A small change in an actinide's spin doesn't show that the coupling matters little.", "The moments on uranium are the spins alone, without the orbital moment, which opposes the spin and is usually as large or larger. The real moments on uranium, and their order, may be quite different, or they may vanish.", "In our tests on UO₂, CeO₂ and CeF₃, the gap in r²SCAN+U was about 1 to 3 eV too narrow (against the measured gaps in Chen and Kaltsoyannis, J. Phys. Chem. C 126, 11426, 2022; Lukens et al., Chemical Science, 2023; and Itoh et al., Journal of Luminescence, 2009).", "With spin–orbit coupling a gap in r²SCAN+U is usually too narrow, so it needn't be nearer the real one than the gap without."], "caution": "Some of these results are doubtful; see the notes after them.", "structure": {"cell": {"a": 8.7, "c": 22.428}, "sites": [["K", "3a", 0, 0, 0], ["Tl", "3a", 0, 0, 0.198], ["Tl", "3a", 0, 0, 0.7086], ["U", "3a", 0, 0, 0.5084], ["I", "9b", 0.0074, 0.7184, 0.5963], ["I", "9b", 0.0524, 0.3426, 0.0992]], "relaxed_in": "r²SCAN+U (U = 1 eV on uranium)", "starting_structure": "a calculated one from the Alexandria database"}, "values": {"magnetic_order": "ferromagnetic", "kind_of_order_is_decided_in_this_method": false, "net_moment_μB_per_formula_unit": 3.0, "magnetisation_T": 0.071, "site_moments_μB": {"U": 2.87}, "with_spin_orbit": {"sizes_of_spin_moments_μB": {"U": 2.76}, "net_spin_moment_μB_per_formula_unit": 2.9}, "without_it_on_the_same_k_points": {"sizes_of_spin_moments_μB": {"U": 2.87}, "net_spin_moment_μB_per_formula_unit": 3.0}, "list_of_orders": [{"order": "parallel spins", "energy_meV_per_magnetic_atom": 0}, {"order": "spins opposed in 2/3 of the U–U pairs at 8.70 Å and 1/3 at 9.01 Å", "energy_meV_per_magnetic_atom": 0.1}, {"order": "spins opposed in none of the U–U pairs at 8.70 Å and all at 9.01 Å", "energy_meV_per_magnetic_atom": 0.1}, {"order": "spins opposed in 2/3 of the U–U pairs at 8.70 Å and 2/3 at 9.01 Å", "energy_meV_per_magnetic_atom": 0.1}]}, "ground_state": {"method": "r²SCAN+U", "program": "dft", "energy_above_hull_meV_per_atom": 28}, "notes_on_the_results": {"notes": ["By their coarse meshes of k-points, the list's energies can be several meV off.", "The magnetic order is undecided, since the lowest states are too close to rank with confidence. One of them has opposed spins and no net moment, and the values are for another. The spins lie 8.7 Å or more apart and hardly couple, so they would be paramagnetic at all but the lowest temperatures.", "This is the lowest state found from five collinear starts. The list's distances and energies, per U, are from rougher runs with fewer k-points, on the structure relaxed from parallel spins. With the full k-points, and relaxed only where that promised a gain, the best other state lies 0.1 meV per U higher. The gap depends on the order: in r²SCAN+U and on the same k-points, another state, with opposed spins and no net moment, has a gap that is 0.07 eV wider. The list leaves out the state without moments, which lies at +2724.", "The electrons with a U may settle in several states, and this is the lowest that a search found in this cell."]}}